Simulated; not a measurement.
{"formula": "Mg3BiN", "space_group": "Pm-3m", "property": "point defect", "of": {"defect": "interstitial Bi"}, "method": {"name": "r²SCAN supercell at one k-point, searched from several starting structures in PBEsol, corrected for its size, and set against HSE06's band edges", "program": "VASP 6.6.1, with our DFT code for the band edges and the permittivity, and pydefect 0.10.1 for the correction"}, "notes": ["N₂ is taken as no richer than at 1000 K and 1 bar, and all else is at 0 K.", "The remaining notes are on the crystal's structure and ground state.", "Without spin–orbit coupling, the gap in r²SCAN of a compound of Pb, Bi or Po can be far wider than the real one, as it is in PbTe and Bi₂Te₃.", "With spin–orbit coupling a gap in r²SCAN is usually too narrow, so it needn't be nearer the real one than the gap without."], "values": {"host_band_gap_eV": 1.26, "stable_charges": [3, 1, 0, -1], "further_charges_may_be_stable": true, "transition_levels": [{"charges": "+3/+1", "above_valence_band_eV": 0.14, "below_conduction_band_eV": 1.12}, {"charges": "+1/0", "above_valence_band_eV": 0.38, "below_conduction_band_eV": 0.88}, {"charges": "0/-1", "above_valence_band_eV": 0.58, "below_conduction_band_eV": 0.68}], "formation_energy_with_fermi_level_at_valence_band_top_eV": {"+3": 6.04, "+2": 6.58, "+1": 6.32, "0": 6.7, "-1": 7.28}, "formation_energy_with_fermi_level_in_mid_gap_eV": 6.65, "growth_for_these_energies": {"favours_the_defect": "most", "chemical_potentials_from_elements_at_0_K_eV": {"Bi": 0.0}, "in_equilibrium_with": ["elemental Bi"]}, "opposite_growth": {"chemical_potentials_from_elements_at_0_K_eV": {"Bi": -0.87}, "in_equilibrium_with": ["elemental Mg", "solid Mg₃N₂ from the Materials Project"], "adds_to_formation_energy_eV": 0.87}, "unpaired_electrons": {"+3": 0, "+1": 0, "0": 1, "-1": 0}, "capture_of_a_carrier": {"charge_before": 0, "captures": "electron", "zero_phonon_line_eV": 0.68, "relaxation_energy_eV": 0.22, "mean_phonon_energy_meV": 25, "huang_rhys_factor": null, "classical_barrier_to_nonradiative_capture_eV": null, "emission_peak_if_radiative_eV": 0.46, "emission_width_at_300_K_eV": 0.26}}, "structure": {"cell": {"a": 4.396}, "sites": [["Mg", "3c", 0, 0.5, 0.5], ["Bi", "1a", 0, 0, 0], ["N", "1b", 0.5, 0.5, 0.5]], "relaxed_in": "r²SCAN", "starting_structure": "a calculated one from the Open Quantum Materials Database"}, "ground_state": {"method": "r²SCAN", "program": "our DFT code", "energy_above_hull_meV_per_atom": 0, "magnetic_order": "none"}, "notes_on_the_results": {"notes": ["Charges from +3 to −3 were calculated, in a supercell of 50 atoms whose images lie 9.8 Å apart. There, at one mean-value k-point, away from Γ, VASP relaxed 58 defect structures with PBEsol, and then, with r²SCAN, the best at each charge that the defect held. A relaxation stops, often at its first step in the second functional, once it is predicted to gain under 4 meV more in the first or 8 meV in the second, and that gain is counted. One that runs out of steps may have up to 50 meV left. The size correction (after Kumagai and Oba) uses a static permittivity of 27.", "Aligned by the mean electrostatic potential, HSE06's valence-band top lies 0.27 eV below r²SCAN's, and its conduction-band bottom 0.08 eV below r²SCAN's, whose gap is 1.07 eV with the supercell's settings. These values leave out spin–orbit coupling, which narrows the ground state's gap by 0.41 eV. Unless it is said below, a deep level stays put while those edges move, so its depth changes by that edge's shift.", "The level (+3/+1) takes more than one electron at once (negative U), and there the charge +2 lies 0.40 eV higher.", "At a charge of −1, it has 6 Mg at 2.54 to 2.63 Å, and one N atom has moved 3.3 Å away from it. At a charge of 0, with one unpaired electron and 74% of the atoms' spin on five Bi, it has 6 Mg at 2.53 to 2.63 Å, and one N atom has moved 3.2 Å away from it. At a charge of +1, it has 6 Mg at 2.53 to 2.69 Å, and one N atom has moved 3.0 Å away from it. At a charge of +3, it has 2 N at 2.29 to 2.69 Å, 1 Mg at 2.75 Å and 2 Bi at 3.00 to 3.03 Å, and one Mg atom has moved 2.5 Å away from it.", "At a charge of 0 the defect can capture an electron from the conduction-band bottom, which frees 0.68 eV. The atoms then move, and give 0.22 eV to phonons, so the emission peaks at 0.46 eV. Of that relaxation, 0.04 eV is the correction for the cell's size, mostly for the ions' polarisation beyond it. The motion and its forces are only those within the cell. By the forces that set off that motion, the phonons' mean energy is 25 meV. That makes the band 0.17 eV wide at half its height in the cold, and 0.26 eV at 300 K. The classical barrier to capture and the Huang–Rhys factor are too sensitive to the small forces that were left on the initial structure to be given. Any error in HSE06's gap passes into these energies. Stiff modes rule the phonons' mean energy, so a Huang–Rhys factor made from it would be a lower bound. In our tests in GaN, this method's emission peaks were 0.15 to 0.9 eV too low.", "That near the valence-band top, and at so high a charge, (+3/+1) may not lie in the gap at all, given the error of the correction for the cell's size. The search stops at a charge of +3, though the defect has more electrons to lose. So a level may be missing, and the formation energy too high where the Fermi level is low. At a charge of −1, besides the usual starting structures, one of the structures began with this Bi in the void that the usual ones gave it at a charge of +1. No such starting structure gave a lower state that holds its charge. At charges of +3, +1 and −1, eleven of the structures began with this Bi exchanged with a nearby N. Low-lying results were relaxed at neighbouring charges too. The promising ones were relaxed with r²SCAN too, and were to count only where they lay over 0.05 eV below the best other structure. In VASP's runs with r²SCAN, those led to a lower structure than the rest of the search did, by 0.20 eV at +2, 0.25 eV at +1, 1.16 eV at 0 and 1.13 eV at −1. At +2, +1, 0 and −1 this Bi has taken the place of one N, and lies 0.13 to 0.26 Å from that site. So the defect is there really Bi on N's site, with an interstitial N 3.23 to 3.36 Å away. At +1 that N has 4 Mg at 2.05 to 2.14 Å and 1 Bi at 2.35 Å. No barrier between the forms was calculated, so a higher one may persist, with other levels. The distortions that might trap a carrier at −1 were sought only on the Bi and the atoms nearest it, which needn't include the displaced N. Once this Bi has the site of one N, and that atom lies about 4.2 Å away or more, the two are taken as separate defects, and aren't counted here. Those may together cost less.", "Where this defect's charge is +3, an atom has left its site, or a carrier lies some way off, so the defect has no clear centre. The size correction's point charge is then put at whichever of several places, among the defect's parts, makes the correction largest. One point charge describes so extended a defect only roughly, so that energy and its levels are less sure.", "The size correction reaches 1.9 eV, so the energy at a charge of +3 is less sure. The level (+3/+1) lies inside r²SCAN's own valence band, and would leave the gap if it moved with that edge to HSE06's. The charge 0 is stable by only 0.10 eV, which is within this method's error, so it may not be stable at all. Each charge's spin was chosen at a k-point that splits degenerate levels, and in PBEsol unless another came close there, so a higher one may be the true one. Only its likeliest places were calculated, so a lower one may have been missed. At a charge of +3 it has pushed one Mg so far that it may have taken that atom's site, and left that atom as the interstitial. The two may then cost less apart. Only the nearest neighbours are listed, so longer bonds may be left out."], "on_the_method": {"known_error": "This sort of defect wasn't checked systematically, but donors' levels deeper than 0.1 eV were 0.4 eV from measured ones on average, and anion vacancies' 0.6 eV; formation energies were 0.5 eV off for Schottky and Frenkel pairs, nearly all in halides, and a like calculation of neutral oxygen vacancies was 0.8 eV off."}}, "run_times": {"this_property": ["Our DFT code, r²SCAN single point (5 atoms, 108 k-points): 5 s on 4 vCPUs (AMD EPYC).", "Our DFT code, HSE06 single point with band energies (5 atoms, 256 k-points, bands at 3 k-points): 24 s on 16 vCPUs (Intel Xeon).", "Our DFT code, r²SCAN single point with band energies (5 atoms, 256 k-points, bands at 4 k-points): 8 s on 4 vCPUs (Intel Xeon).", "Our DFT code, r²SCAN DFPT Γ-point phonons, permittivity and Born charges with their ground state (5 atoms, 256 k-points, 2,048-point k-mesh for the density and further k-points of its own for the field's response): 2.0 min on 4 vCPUs (Intel Xeon).", "pydefect, finite-size charge corrections, 66 runs: 2 to 5 s each on 4 vCPUs, summing to 2.9 min.", "Its runs, timed or not, include those on the perfect crystal, and any on an element, but not those behind its hull of competing phases."]}}